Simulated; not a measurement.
{"formula": "Y5SiS4", "space_group": "I4/m", "property": "phonon-limited electrical resistivity", "method": {"name": "Harmonic phonons and their coupling to the electrons by linear response in r²SCAN, without spin–orbit coupling, and then the Boltzmann equation, whose result our own script scales to the converged plasma energy", "program": "dft", "known_error": "In our tests it gave 0.35 to 1.6 times the measured resistivities of 37 compounds, and typically 0.85 times."}, "notes": ["The mesh of phonons stands for a supercell 11 Å wide. The electrons' smearing of 0.4 eV, with which the phonons were calculated, can hide a weak charge-density wave. For the sums over the Fermi surface, the phonons and their coupling were interpolated onto a much denser mesh.", "The resistivity that is given without an axis is the inverse of the conductivity's mean over directions, the mean free path is a mean too, and the plasma energy a root mean square.", "In our tests on 20 superconductors, λ in r²SCAN was typically 1.5 times the value inferred from experiment."], "caution": "Some of these results are doubtful; see the notes after them.", "values": {"resistivity_300K_microohm_cm": 20, "resistivity_by_axis_300K_microohm_cm": {"a": 21, "c": 18}, "resistivity_rise_300K_percent_per_K": 0.37, "resistivity_77K_microohm_cm": 2.8, "resistivity_of_8nm_wire_along_best_of_three_axes_300K_microohm_cm": 31, "current_weighted_mean_free_path_300K_nm": 8.1, "drude_lifetime_300K_fs": 9.9, "electronic_thermal_conductivity_by_wiedemann_franz_300K_W_per_m_K": 37, "plasma_energy_eV": 5.0, "plasma_energy_by_axis_eV": {"a": 4.7, "c": 5.4}, "root_mean_square_fermi_speed_1e6_m_per_s": 0.79, "states_of_both_spins_at_fermi_level_per_eV_per_atom": 0.33, "electron_phonon_coupling_lambda": 0.35, "transport_electron_phonon_coupling": 0.44, "phonon_energy_below_which_half_of_the_transport_coupling_lies_meV": 17, "phonon_energy_below_which_half_of_the_resistivity_at_77K_lies_meV": 16}, "structure": {"cell": {"a": 8.865, "c": 5.599}, "sites": [["Y", "2a", 0, 0, 0], ["Y", "8h", 0.2032, 0.4014, 0], ["Si", "2b", 0, 0, 0.5], ["S", "8h", 0.0997, 0.6976, 0]], "relaxed_in": "r²SCAN", "starting_structure": "a calculated one from the Alexandria database"}, "ground_state": {"method": "r²SCAN", "program": "dft", "energy_above_hull_meV_per_atom": 0, "magnetic_order": "none"}, "notes_on_the_results": {"notes": ["In μΩ cm, the resistivity is 1207 times the transport coupling, λ_tr, over the square of the plasma energy in eV, times 0.94 for how fully 300 K excites the phonons, and times 0.99 for the rest: the current favours the states that scatter least, and the bands change within kT of the Fermi level. The rise with temperature and the value at 77 K are by Ziman's formula, which at 77 K lay 10 to 80% above the full Boltzmann equation in our tests.", "The wire is a square one along c, the best of three directions at right angles, whose walls scatter every electron diffusely. Wires in other directions may differ: in our two tests on cubic metals, they gave up to 7% more in NiAl, and about twice as much in ReO₃.", "The mean free path isn't scaled to the converged plasma energy, and its convergence with the mesh for the Fermi surface wasn't checked. With an eighth of the points on the mesh for the Fermi surface, the resistivity comes out 1% lower, and the wire's differs by 1%. The full mesh's density of states is within 3% of the converged one. The phonons' own mesh wasn't refined."]}, "run_times": {"this_property": ["r²SCAN single point, 2 runs (10 atoms): 5 s (45 k-points) and 7 s (384 k-points) on 4 vCPUs.", "r²SCAN relaxation (10 atoms, 180 k-points, 2 steps): 11 s on 4 vCPUs (Intel Xeon 6975P-C).", "r²SCAN DFPT electron–phonon coupling with its ground state, Boltzmann resistivity and Eliashberg equations (10 atoms, 6×6×6 k-mesh, 2×2×2 q-mesh, 16×16×16 fine k- and q-mesh): 18 min on 60 vCPUs (Intel Xeon).", "Together these used 18 vCPU-hours."]}}